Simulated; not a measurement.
{"formula": "K3NaMnCl6", "space_group": "R-3c", "property": "infrared spectrum", "method": {"name": "r²SCAN+U+rVV10 (U = 1.7 eV on Mn), from the harmonic vibrations at Γ and the Born charges, with those charges from Berry phases, and with the electronic permittivity in HSE06", "program": "dft", "known_error": "In our tests of r²SCAN on 200 measured infrared and Raman lines of 41 crystals, half of the frequencies were within 1.6% and nine in ten within 7%, soft ones worst, but no intensity was compared with a measurement; none of those tests was on a magnet."}, "notes": ["In our tests HSE06's electronic permittivity was 5% below the measured one in MnO, and 7 to 25% below PBEsol+U's in four oxides.", "By symmetry, the optical modes are 4A1g + 10Eg, seen in Raman spectra alone; 6A2u + 11Eu, seen in infrared spectra alone; and 5A1u + 6A2g, seen in neither.", "Only a few kinds of bond are examined in naming a mode's motion, so it may also stretch others.", "The lines are at their harmonic, transverse frequencies. Stability away from Γ wasn't calculated. Intensities are areas, averaged over directions and for a mole of the formula as it's written. A relative one has the largest as 100, and is null where symmetry forbids the line. Brackets give the direction of the field that is absorbed. Only the main shares of the kinetic energy are given.", "The remaining notes are on the crystal's structure and ground state.", "In our tests on five chlorides and bromides, the gap in r²SCAN with a U was up to 1.5 eV too narrow.", "r²SCAN+U+rVV10 can choose the wrong magnetic order, or give one to a crystal that really has none."], "caution": "The crystal's structure or ground state is in some doubt; see the notes after the results.", "structure": {"cell": {"a": 11.932, "c": 13.778}, "sites": [["K", "18e", 0.3793, 0, 0.25], ["Na", "6a", 0, 0, 0.25], ["Mn", "6b", 0, 0, 0], ["Cl", "36f", 0.0282, 0.1834, 0.3898]], "relaxed_in": "r²SCAN+U+rVV10 (U = 1.7 eV on Mn)", "starting_structure": "a measured one from the Crystallography Open Database"}, "values": {"infrared_active_lines": 17, "strongest_line_cm-1": 184, "its_intensity_km_per_mol": 358, "total_intensity_km_per_mol": 1376, "highest_polar_longitudinal_frequency_cm-1": 260, "lines": [{"frequency_cm-1": 61, "symmetry": "Eg", "relative_intensity": null, "raman_active": true, "kinetic_energy": "Cl 55%, K 24%, Na 21%"}, {"frequency_cm-1": 79, "symmetry": "Eu (⊥ c)", "relative_intensity": 0, "raman_active": false, "kinetic_energy": "Cl 57%, Mn 36%", "motion": "shifts MnCl₆ groups"}, {"frequency_cm-1": 82, "symmetry": "A1g", "relative_intensity": null, "raman_active": true, "kinetic_energy": "K 51%, Cl 49%"}, {"frequency_cm-1": 84, "symmetry": "A2u (∥ c)", "relative_intensity": 1, "raman_active": false, "kinetic_energy": "Cl 57%, K 39%", "motion": "bends MnCl₆ groups"}, {"frequency_cm-1": 87, "symmetry": "A2g", "relative_intensity": null, "raman_active": false, "kinetic_energy": "Cl 84%, K 16%", "motion": "turns MnCl₆ groups"}, {"frequency_cm-1": 89, "symmetry": "A1u", "relative_intensity": null, "raman_active": false, "kinetic_energy": "Cl 36%, K 35%, Mn 29%"}, {"frequency_cm-1": 92, "symmetry": "Eu (⊥ c)", "relative_intensity": 0, "raman_active": false, "kinetic_energy": "K 92%"}, {"frequency_cm-1": 94, "symmetry": "A2g", "relative_intensity": null, "raman_active": false, "kinetic_energy": "K 79%, Cl 21%"}, {"frequency_cm-1": 99, "symmetry": "Eg", "relative_intensity": null, "raman_active": true, "kinetic_energy": "Cl 54%, K 41%"}, {"frequency_cm-1": 103, "symmetry": "A1u", "relative_intensity": null, "raman_active": false, "kinetic_energy": "Cl 87%", "motion": "bends MnCl₆ groups"}, {"frequency_cm-1": 107, "symmetry": "A1g", "relative_intensity": null, "raman_active": true, "kinetic_energy": "Cl 52%, K 48%"}, {"frequency_cm-1": 108, "symmetry": "Eg", "relative_intensity": null, "raman_active": true, "kinetic_energy": "Cl 55%, K 44%"}, {"frequency_cm-1": 109, "symmetry": "Eg", "relative_intensity": null, "raman_active": true, "kinetic_energy": "K 83%"}, {"frequency_cm-1": 109, "symmetry": "Eu (⊥ c)", "relative_intensity": 11, "raman_active": false, "kinetic_energy": "K 56%, Cl 38%"}, {"frequency_cm-1": 111, "symmetry": "A2u (∥ c)", "relative_intensity": 3, "raman_active": false, "kinetic_energy": "Cl 44%, K 44%"}, {"frequency_cm-1": 112, "symmetry": "Eu (⊥ c)", "relative_intensity": 2, "raman_active": false, "kinetic_energy": "Na 44%, Cl 34%, Mn 21%"}, {"frequency_cm-1": 116, "symmetry": "A2g", "relative_intensity": null, "raman_active": false, "kinetic_energy": "K 49%, Cl 38%"}, {"frequency_cm-1": 127, "symmetry": "Eg", "relative_intensity": null, "raman_active": true, "kinetic_energy": "K 61%, Cl 39%"}, {"frequency_cm-1": 128, "symmetry": "A2u (∥ c)", "relative_intensity": 5, "raman_active": false, "kinetic_energy": "K 80%"}, {"frequency_cm-1": 129, "symmetry": "Eu (⊥ c)", "relative_intensity": 34, "raman_active": false, "kinetic_energy": "Cl 68%, K 25%", "motion": "bends MnCl₆ groups"}, {"frequency_cm-1": 132, "symmetry": "A1u", "relative_intensity": null, "raman_active": false, "kinetic_energy": "K 53%, Cl 41%"}, {"frequency_cm-1": 135, "symmetry": "Eu (⊥ c)", "relative_intensity": 68, "raman_active": false, "kinetic_energy": "Cl 46%, K 44%"}, {"frequency_cm-1": 146, "symmetry": "Eg", "relative_intensity": null, "raman_active": true, "kinetic_energy": "Cl 50%, Na 39%"}, {"frequency_cm-1": 148, "symmetry": "Eg", "relative_intensity": null, "raman_active": true, "kinetic_energy": "Cl 84%", "motion": "bends MnCl₆ groups"}, {"frequency_cm-1": 153, "symmetry": "Eu (⊥ c)", "relative_intensity": 1, "raman_active": false, "kinetic_energy": "Cl 53%, K 29%, Mn 17%", "motion": "bends MnCl₆ groups"}, {"frequency_cm-1": 157, "symmetry": "Eu (⊥ c)", "relative_intensity": 0, "raman_active": false, "kinetic_energy": "Cl 77%, Mn 16%", "motion": "bends MnCl₆ groups"}, {"frequency_cm-1": 160, "symmetry": "A2g", "relative_intensity": null, "raman_active": false, "kinetic_energy": "K 54%, Cl 38%"}, {"frequency_cm-1": 166, "symmetry": "A2u (∥ c)", "relative_intensity": 21, "raman_active": false, "kinetic_energy": "Cl 65%, Mn 27%", "motion": "bends MnCl₆ groups"}, {"frequency_cm-1": 168, "symmetry": "Eg", "relative_intensity": null, "raman_active": true, "kinetic_energy": "Cl 89%"}, {"frequency_cm-1": 172, "symmetry": "Eu (⊥ c)", "relative_intensity": 47, "raman_active": false, "kinetic_energy": "Cl 52%, Na 33%", "motion": "bends MnCl₆ groups"}, {"frequency_cm-1": 173, "symmetry": "Eg", "relative_intensity": null, "raman_active": true, "kinetic_energy": "Cl 84%, K 16%"}, {"frequency_cm-1": 175, "symmetry": "A1g", "relative_intensity": null, "raman_active": true, "kinetic_energy": "Cl 99%", "motion": "bends MnCl₆ groups"}, {"frequency_cm-1": 184, "symmetry": "A2u (∥ c)", "relative_intensity": 100, "raman_active": false, "kinetic_energy": "Na 54%, Cl 35%"}, {"frequency_cm-1": 185, "symmetry": "A1u", "relative_intensity": null, "raman_active": false, "kinetic_energy": "Cl 72%, Mn 25%", "motion": "bends MnCl₆ groups"}, {"frequency_cm-1": 195, "symmetry": "Eg", "relative_intensity": null, "raman_active": true, "kinetic_energy": "Cl 76%, Na 20%", "motion": "stretches Mn–Cl antisymmetrically"}, {"frequency_cm-1": 207, "symmetry": "Eu (⊥ c)", "relative_intensity": 24, "raman_active": false, "kinetic_energy": "Cl 60%, Mn 39%", "motion": "stretches Mn–Cl antisymmetrically"}, {"frequency_cm-1": 211, "symmetry": "A2g", "relative_intensity": null, "raman_active": false, "kinetic_energy": "Na 76%, Cl 22%"}, {"frequency_cm-1": 222, "symmetry": "Eu (⊥ c)", "relative_intensity": 63, "raman_active": false, "kinetic_energy": "Cl 56%, Mn 36%", "motion": "stretches Mn–Cl antisymmetrically"}, {"frequency_cm-1": 228, "symmetry": "A1u", "relative_intensity": null, "raman_active": false, "kinetic_energy": "Cl 64%, Mn 36%", "motion": "stretches Mn–Cl antisymmetrically"}, {"frequency_cm-1": 232, "symmetry": "A2u (∥ c)", "relative_intensity": 5, "raman_active": false, "kinetic_energy": "Cl 38%, Na 31%, Mn 30%", "motion": "stretches Mn–Cl antisymmetrically"}, {"frequency_cm-1": 239, "symmetry": "A2g", "relative_intensity": null, "raman_active": false, "kinetic_energy": "Cl 98%", "motion": "stretches Mn–Cl symmetrically"}, {"frequency_cm-1": 242, "symmetry": "A1g", "relative_intensity": null, "raman_active": true, "kinetic_energy": "Cl 99%", "motion": "stretches Mn–Cl symmetrically"}]}, "ground_state": {"method": "r²SCAN+U+rVV10", "program": "dft", "energy_above_hull_meV_per_atom": 0, "magnetic_order": "antiferromagnetic", "kind_of_order_is_decided_in_this_method": false}, "notes_on_the_results": {"notes": ["The Born charges, as means over directions and each element's atoms, are 1.18 for K, 1.05 for Na, 2.18 for Mn and −1.13 for Cl. A line's dipole needn't follow from the mean Born charges, since their principal values run from −1.49 to −0.93 for Cl.", "The remaining notes are on the crystal's structure and ground state.", "The magnetic order is undecided, since the lowest states are too close to rank with confidence.", "The gap depends on the order: in r²SCAN+U+rVV10 and on the same k-points, another state, with a net moment of 5.0 μB per formula unit, has a gap that is 0.17 eV narrower."]}, "run_times": {"this_property": ["r²SCAN+U+rVV10 finite-difference Γ-point phonons with their ground state (22 atoms, 3×3×3 k-mesh, spin-polarised): 6.3 min on 16 vCPUs (Intel Xeon).", "r²SCAN+U+rVV10 single point with Berry-phase polarisation, 13 runs (22 atoms, 3×3×3 k-mesh, spin-polarised): 14 to 42 s each on 16 vCPUs (Intel Xeon), summing to 6.3 min.", "HSE06 single point (22 atoms, 2×2×2 k-mesh, spin-polarised): 44 s on 16 vCPUs (Intel Xeon).", "HSE06 DFPT permittivity and Born charges with their ground state (22 atoms, 2×2×2 k-mesh, further k-points of its own for the field's response, spin-polarised): 4.7 min on 32 vCPUs (Intel Xeon).", "Together these used 6.1 vCPU-hours."]}}